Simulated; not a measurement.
{"material": "amorphous Sc₀.₆La₀.₄O₁.₅ on monolayer MoS₂", "family": "amorphous insulators on monolayer channels", "design": {"channel": "MoS2", "host": "Sc", "guest": "La", "share": 0.4, "nitrogen": 0}, "what": "one periodic stack of amorphous Sc₀.₆La₀.₄O₁.₅ and monolayer MoS₂, with two interfaces", "formula": "La18Mo12Sc26H8O70S24", "method": "A stack is periodic, with one perfect trigonal prismatic sheet of 12 formula units between the two faces of a film of the insulator. The film was melted and quenched alone by the learned potential PET-MAD, with every mass set to 25 u, and four hydrogens on each face, which extra anions balance (two H₂O in an oxide). Restraints kept it within 21 Å, the anions apart, and each hydrogen on an anion near its face. That potential, with D3's dispersion, laid the sheet on the film and set the stack's height. Then r²SCAN+rVV10 relaxed its atoms for up to about eight steps at Γ, and r²SCAN at one other k-point lined up the sheet and the film's middle by the potentials at their atoms. The insulator's edges are medians over 6 cells of the glass alone, which PET-MAD quenched and r²SCAN relaxed. They are from PBE0 with 1/ε∞ of exact exchange, in one snapshot of PET-MAD's zero-point and 300 K vibrations. The sheet is cut from the 2H crystal, as r²SCAN+rVV10 relaxes that. Its edges are the free sheet's in HSE06, each moved as spin–orbit coupling moves r²SCAN's. The code is our DFT code, but for the crystal, the spin–orbit shifts and the glass's ε∞, which are VASP's.", "check_against_measurements": {"summary": "This method failed its check, against 20 barriers for holes by photoemission on MoS₂ and WS₂ of one or more layers. A change of insulator was 1.31 eV off (root mean square), where 0.5 was allowed and predicting no change gives 1.28. The values were 1.0 eV off, and the worst, one each of TiO₂ and ZnO, 2.5 eV. Three changes of channel on silica were 0.95 eV off, against 0.57. Six conduction edges by internal photoemission were from 0.4 eV too low to 1.4 eV too high. These figures are from before hydrogen was tethered to the anions in the melt. The channel's gap, which the barrier for electrons subtracts, is unchecked, as are the density, the permittivity and the bonds.", "properties": {}}, "caveats": ["The barriers rest on the dipoles of the film's faces, which the potential and the assumed amount of hydrogen set, and the standard errors leave that out. The potential feels no long-range field, and nothing keeps a film unpolarised. So a stack's barriers are for the film's middle, between faces whose own can differ by 2 eV. An insulator that is grown on a sheet may meet it quite differently, and its screening of the sheet's gap isn't included.", "A stack has a gap if r²SCAN gives it over 0.3 eV at its one k-point. The others are averaged in, and the mean is unsound if they are the majority.", "By our own rule, a cell is partly crystallised if its cations' strongest Bragg peak is over half a perfect crystal's. Glassy ones have 0.15 to 0.4 of it, and some lie between.", "The hybrid's gaps of these glasses can miss those of real films by about 2 eV either way. Silica's is 9.9 eV against a measured 8.9 (Afanas'ev and Stesmans, 2000).", "The quick quench leaves defects in some films, such as molecules of water, or silicon with under four anions."], "this_stack": {"electron_barrier_ev": 3.536, "hole_barrier_ev": -0.008, "r2scan_gap_at_one_k_point_ev": 1.113}, "mean_of_all_stacks": {"electron_barrier_ev": 3.569, "hole_barrier_ev": -0.037, "percent_with_a_gap": 100.0}, "partly_crystallised": false, "strongest_bragg_peak_of_the_cations": 0.215, "closest_pair_across_without_hydrogen": {"atoms": "S–O", "angstrom": 2.84}, "hydrogens_on_no_anion": 0, "oxygens_with_two_or_more_hydrogens": 0, "quench_ps": 14.7, "structure_from_learned_potential": {"lattice_angstrom": [[11.0, 0.0, 0.0], [-5.5, 9.526, 0.0], [0.0, 0.0, 24.523]], "sites_fractional": [["Mo", 0.1411, 0.6635, 0.0605], ["S", 0.8096, 0.3317, 0.9963], ["S", 0.811, 0.3326, 0.1232], ["Mo", 0.3097, 0.0008, 0.0612], ["S", 0.9761, 0.665, 0.9969], ["S", 0.9748, 0.6641, 0.124], ["Mo", 0.1434, 0.165, 0.0602], ["S", 0.8099, 0.8312, 0.9959], ["S", 0.8086, 0.8312, 0.1232], ["Mo", 0.3113, 0.4984, 0.0595], ["S", 0.9767, 0.164, 0.9963], ["S", 0.9751, 0.1618, 0.1222], ["Mo", 0.4788, 0.8313, 0.0608], ["S", 0.1441, 0.4989, 0.9963], ["S", 0.1453, 0.4989, 0.1228], ["Mo", 0.477, 0.3327, 0.06], ["S", 0.1408, 0.9973, 0.9988], ["S", 0.1416, 0.998, 0.1243], ["Mo", 0.6433, 0.6652, 0.0596], ["S", 0.3101, 0.3307, 0.9961], ["S", 0.3103, 0.3326, 0.1232], ["Mo", 0.8091, 0.9968, 0.0594], ["S", 0.4768, 0.6658, 0.9962], ["S", 0.4772, 0.6641, 0.1234], ["Mo", 0.6434, 0.1655, 0.0602], ["S", 0.3097, 0.8326, 1.0], ["S", 0.3109, 0.8326, 0.1231], ["Mo", 0.8098, 0.4986, 0.0599], ["S", 0.4765, 0.1655, 0.9971], ["S", 0.4775, 0.1673, 0.1238], ["Mo", 0.9747, 0.8302, 0.0606], ["S", 0.6437, 0.4988, 0.9961], ["S", 0.644, 0.4997, 0.1231], ["Mo", 0.9768, 0.331, 0.0595], ["S", 0.642, 0.9984, 0.9968], ["S", 0.6449, 0.9992, 0.1237], ["O", 0.8273, 0.1829, 0.8557], ["Sc", 0.6661, 0.0208, 0.8165], ["La", 0.3058, 0.628, 0.4219], ["Sc", 0.6647, 0.8559, 0.7185], ["O", 0.7361, 0.0869, 0.4381], ["O", 0.9033, 0.5809, 0.6244], ["O", 0.3094, 0.4872, 0.4925], ["La", 0.684, 0.7238, 0.8444], ["O", 0.6354, 0.2373, 0.2493], ["O", 0.2915, 0.0083, 0.8943], ["O", 0.5205, 0.9452, 0.5648], ["Sc", 0.1885, 0.2122, 0.3349], ["Sc", 0.6225, 0.8136, 0.3211], ["O", 0.1076, 0.6658, 0.8716], ["O", 0.4163, 0.6692, 0.3292], ["La", 0.3579, 0.8326, 0.8775], ["Sc", 0.9343, 0.9438, 0.3199], ["O", 0.3093, 0.0431, 0.498], ["O", 0.4345, 0.1818, 0.7384], ["O", 0.2116, 0.4096, 0.3652], ["Sc", 0.7597, 0.6915, 0.4013], ["O", 0.1879, 0.8969, 0.7805], ["O", 0.0229, 0.2232, 0.4889], ["O", 0.8961, 0.7101, 0.7355], ["O", 0.1159, 0.177, 0.586], ["Sc", 0.8804, 0.7482, 0.6548], ["O", 0.7912, 0.5265, 0.4015], ["Sc", 0.2996, 0.7035, 0.6367], ["O", 0.6896, 0.3325, 0.664], ["O", 0.2235, 0.4606, 0.8027], ["Sc", 0.1905, 0.9221, 0.6242], ["La", 0.2093, 0.8828, 0.3105], ["Sc", 0.4748, 0.5601, 0.6297], ["O", 0.5706, 0.6827, 0.7647], ["O", 0.336, 0.758, 0.7859], ["O", 0.4718, 0.4015, 0.5827], ["O", 0.5655, 0.4381, 0.8235], ["La", 0.9443, 0.3887, 0.6647], ["O", 0.5003, 0.7556, 0.6594], ["O", 0.9385, 0.7777, 0.4576], ["O", 0.3245, 0.891, 0.6747], ["Sc", 0.3498, 0.5875, 0.7502], ["O", 0.2222, 0.7796, 0.5771], ["Sc", 0.4274, 0.4924, 0.3305], ["La", 0.2639, 0.2182, 0.688], ["O", 0.2909, 0.392, 0.266], ["O", 0.0363, 0.2285, 0.6947], ["O", 0.7305, 0.5363, 0.5224], ["Sc", 0.0267, 0.9248, 0.7686], ["O", 0.5623, 0.6833, 0.5594], ["La", 0.0241, 0.2599, 0.7911], ["O", 0.8856, 0.404, 0.4695], ["O", 0.1336, 0.0368, 0.2903], ["O", 0.4767, 0.8637, 0.4498], ["O", 0.7909, 0.9519, 0.5248], ["O", 0.4096, 0.3022, 0.3483], ["O", 0.3556, 0.9962, 0.3808], ["O", 0.0673, 0.9665, 0.6808], ["Sc", 0.4257, 0.2185, 0.5448], ["Sc", 0.3476, 0.8823, 0.5107], ["Sc", 0.6956, 0.3867, 0.4666], ["O", 0.7919, 0.1186, 0.6226], ["O", 0.5849, 0.6639, 0.4416], ["Sc", 0.3699, 0.1716, 0.4168], ["O", 0.6246, 0.2596, 0.5496], ["La", 0.5583, 0.0968, 0.6468], ["Sc", 0.9559, 0.0785, 0.6395], ["O", 0.9991, 0.3275, 0.225], ["La", 0.9897, 0.6322, 0.5361], ["O", 0.9266, 0.4012, 0.7581], ["O", 0.0021, 0.4026, 0.5708], ["Sc", 0.3831, 0.9497, 0.7536], ["O", 0.9348, 0.8282, 0.8456], ["O", 0.139, 0.6504, 0.3576], ["La", 0.0735, 0.6385, 0.7748], ["O", 0.8042, 0.9493, 0.7826], ["La", 0.7955, 0.1418, 0.2642], ["O", 0.1673, 0.1185, 0.4082], ["La", 0.6762, 0.3833, 0.3262], ["La", 0.3792, 0.1949, 0.829], ["La", 0.957, 0.2749, 0.4043], ["O", 0.1934, 0.7185, 0.243], ["Sc", 0.6488, 0.8698, 0.5891], ["La", 0.6342, 0.4619, 0.7373], ["La", 0.812, 0.1943, 0.5299], ["O", 0.9753, 0.1457, 0.3297], ["O", 0.162, 0.1417, 0.7822], ["O", 0.4062, 0.4512, 0.7044], ["Sc", 0.1623, 0.3716, 0.5498], ["O", 0.0102, 0.8498, 0.58], ["O", 0.7892, 0.8786, 0.6522], ["O", 0.3503, 0.1133, 0.6164], ["O", 0.6046, 0.9865, 0.3244], ["O", 0.4912, 0.0414, 0.8273], ["O", 0.1828, 0.5885, 0.6993], ["O", 0.9718, 0.7834, 0.3476], ["O", 0.5852, 0.8546, 0.8661], ["O", 0.6362, 0.6051, 0.3291], ["O", 0.6733, 0.5899, 0.653], ["O", 0.4739, 0.3339, 0.4733], ["O", 0.2812, 0.5194, 0.608], ["O", 0.8745, 0.3442, 0.3237], ["La", 0.1363, 0.5046, 0.2868], ["Sc", 0.6718, 0.8824, 0.4579], ["Sc", 0.5091, 0.5273, 0.5058], ["O", 0.7728, 0.879, 0.3831], ["O", 0.1744, 0.7176, 0.4675], ["La", 0.0408, 0.0086, 0.498], ["Sc", 0.0084, 0.6732, 0.408], ["O", 0.5979, 0.237, 0.4031], ["O", 0.5992, 0.9968, 0.7336], ["O", 0.7797, 0.9091, 0.269], ["Sc", 0.6878, 0.4538, 0.6001], ["Sc", 0.5535, 0.0362, 0.394], ["H", 0.5861, 0.2231, 0.2154], ["H", 0.2074, 0.7348, 0.2043], ["H", 0.3105, 0.3694, 0.2303], ["H", 0.0391, 0.3097, 0.1933], ["H", 0.9921, 0.8006, 0.8661], ["H", 0.0562, 0.6018, 0.9006], ["H", 0.21, 0.9836, 0.9164], ["H", 0.8107, 0.2459, 0.8774]]}, "structure_after_r2scan": {"lattice_angstrom": [[11.0, 0.0, 0.0], [-5.5, 9.526, 0.0], [0.0, 0.0, 24.523]], "sites_fractional": [["Mo", 0.0821, 0.6629, 0.0573], ["S", 0.7495, 0.3305, 0.9935], ["S", 0.752, 0.3316, 0.1211], ["Mo", 0.2505, 0.9997, 0.0579], ["S", 0.9163, 0.6635, 0.9933], ["S", 0.9166, 0.6645, 0.1211], ["Mo", 0.0822, 0.1629, 0.0571], ["S", 0.7507, 0.8294, 0.9922], ["S", 0.7498, 0.8308, 0.1201], ["Mo", 0.2493, 0.4977, 0.0572], ["S", 0.917, 0.1635, 0.9925], ["S", 0.9128, 0.1602, 0.1198], ["Mo", 0.4168, 0.8309, 0.0574], ["S", 0.0826, 0.4966, 0.9934], ["S", 0.0821, 0.4969, 0.1207], ["Mo", 0.4176, 0.3318, 0.058], ["S", 0.0847, 0.9979, 0.9934], ["S", 0.0822, 0.9973, 0.1213], ["Mo", 0.5835, 0.6643, 0.0566], ["S", 0.2503, 0.3306, 0.9938], ["S", 0.249, 0.3306, 0.1208], ["Mo", 0.7492, 0.9959, 0.0556], ["S", 0.4156, 0.6639, 0.9931], ["S", 0.4169, 0.6641, 0.1208], ["Mo", 0.5839, 0.165, 0.058], ["S", 0.2481, 0.8316, 0.9953], ["S", 0.2498, 0.8311, 0.1206], ["Mo", 0.7503, 0.4976, 0.0574], ["S", 0.4178, 0.1662, 0.9947], ["S", 0.4177, 0.1655, 0.1221], ["Mo", 0.917, 0.8309, 0.057], ["S", 0.5835, 0.4968, 0.9934], ["S", 0.5845, 0.4993, 0.1212], ["Mo", 0.9163, 0.3296, 0.0569], ["S", 0.5822, 0.9989, 0.9932], ["S", 0.5846, 0.997, 0.1207], ["O", 0.8371, 0.2007, 0.8501], ["Sc", 0.6796, 0.0183, 0.8184], ["La", 0.3276, 0.6277, 0.4242], ["Sc", 0.6793, 0.8586, 0.7191], ["O", 0.7587, 0.0927, 0.4385], ["O", 0.9209, 0.5828, 0.6283], ["O", 0.3331, 0.487, 0.4937], ["La", 0.7004, 0.7222, 0.8411], ["O", 0.6519, 0.2311, 0.2478], ["O", 0.2908, 0.0152, 0.8976], ["O", 0.5424, 0.9446, 0.5636], ["Sc", 0.2102, 0.2091, 0.3352], ["Sc", 0.6399, 0.8112, 0.3197], ["O", 0.1155, 0.6757, 0.8767], ["O", 0.4318, 0.6681, 0.3295], ["La", 0.3713, 0.8409, 0.8781], ["Sc", 0.951, 0.9418, 0.3191], ["O", 0.3289, 0.0459, 0.4981], ["O", 0.456, 0.18, 0.7395], ["O", 0.2322, 0.4073, 0.3655], ["Sc", 0.7875, 0.6983, 0.4008], ["O", 0.2078, 0.9016, 0.7856], ["O", 0.0432, 0.227, 0.4897], ["O", 0.9144, 0.7146, 0.7398], ["O", 0.1383, 0.1812, 0.5882], ["Sc", 0.8962, 0.7475, 0.6582], ["O", 0.7915, 0.5202, 0.4013], ["Sc", 0.3184, 0.7062, 0.6375], ["O", 0.7096, 0.3253, 0.6613], ["O", 0.2119, 0.47, 0.8046], ["Sc", 0.2096, 0.925, 0.6266], ["La", 0.2115, 0.8681, 0.3191], ["Sc", 0.494, 0.5616, 0.6332], ["O", 0.5764, 0.6921, 0.7665], ["O", 0.3543, 0.7647, 0.7893], ["O", 0.4891, 0.4001, 0.5862], ["O", 0.5951, 0.4434, 0.823], ["La", 0.9659, 0.3905, 0.6642], ["O", 0.5208, 0.7635, 0.6591], ["O", 0.9595, 0.7686, 0.459], ["O", 0.3386, 0.89, 0.6776], ["Sc", 0.3574, 0.5875, 0.7524], ["O", 0.2438, 0.7871, 0.5787], ["Sc", 0.4461, 0.4928, 0.3319], ["La", 0.2914, 0.2269, 0.6874], ["O", 0.3126, 0.3892, 0.2658], ["O", 0.0504, 0.2278, 0.6965], ["O", 0.749, 0.536, 0.5247], ["Sc", 0.0481, 0.9288, 0.7713], ["O", 0.5899, 0.6809, 0.5633], ["La", 0.0392, 0.2533, 0.7908], ["O", 0.9253, 0.4388, 0.4625], ["O", 0.1519, 0.032, 0.2911], ["O", 0.4981, 0.8666, 0.449], ["O", 0.8127, 0.9512, 0.5239], ["O", 0.4306, 0.3029, 0.3491], ["O", 0.377, 0.9981, 0.3816], ["O", 0.0874, 0.9706, 0.6839], ["Sc", 0.4463, 0.2199, 0.5457], ["Sc", 0.3672, 0.8841, 0.5105], ["Sc", 0.7136, 0.3873, 0.4679], ["O", 0.8107, 0.111, 0.6222], ["O", 0.6078, 0.6683, 0.4429], ["Sc", 0.3905, 0.1718, 0.4185], ["O", 0.6467, 0.2613, 0.5478], ["La", 0.5762, 0.0894, 0.6463], ["Sc", 0.9779, 0.0756, 0.6412], ["O", 0.0316, 0.3212, 0.22], ["La", 0.0113, 0.6382, 0.5397], ["O", 0.9089, 0.4183, 0.7561], ["O", 0.0177, 0.4041, 0.5703], ["Sc", 0.4012, 0.9557, 0.7547], ["O", 0.9553, 0.8337, 0.8498], ["O", 0.1449, 0.6331, 0.3616], ["La", 0.0918, 0.64, 0.7775], ["O", 0.8206, 0.9518, 0.7848], ["La", 0.8186, 0.144, 0.266], ["O", 0.1856, 0.1163, 0.4086], ["La", 0.6889, 0.382, 0.3264], ["La", 0.4034, 0.2026, 0.8287], ["La", 0.981, 0.2754, 0.4047], ["O", 0.2085, 0.7161, 0.246], ["Sc", 0.6717, 0.8701, 0.5895], ["La", 0.695, 0.4536, 0.7402], ["La", 0.831, 0.192, 0.531], ["O", 0.9975, 0.1478, 0.3286], ["O", 0.1817, 0.1478, 0.7858], ["O", 0.4025, 0.4563, 0.706], ["Sc", 0.1833, 0.3743, 0.5508], ["O", 0.0272, 0.8537, 0.5828], ["O", 0.8075, 0.8758, 0.6541], ["O", 0.3725, 0.1134, 0.617], ["O", 0.6281, 0.9882, 0.3245], ["O", 0.5089, 0.0465, 0.8309], ["O", 0.1981, 0.5896, 0.7008], ["O", 0.9766, 0.7766, 0.3494], ["O", 0.5993, 0.8554, 0.8702], ["O", 0.6526, 0.6093, 0.3281], ["O", 0.6882, 0.581, 0.6597], ["O", 0.4966, 0.3363, 0.4745], ["O", 0.3019, 0.5265, 0.6072], ["O", 0.8956, 0.3468, 0.3213], ["La", 0.1542, 0.4999, 0.2887], ["Sc", 0.6924, 0.8846, 0.4569], ["Sc", 0.5344, 0.5311, 0.5073], ["O", 0.7916, 0.8826, 0.382], ["O", 0.1984, 0.7172, 0.4699], ["La", 0.0586, 0.0052, 0.4989], ["Sc", 0.0112, 0.6373, 0.4154], ["O", 0.617, 0.2371, 0.4046], ["O", 0.614, 0.9981, 0.7362], ["O", 0.7981, 0.9102, 0.267], ["Sc", 0.7048, 0.4537, 0.6019], ["Sc", 0.5747, 0.0376, 0.3938], ["H", 0.563, 0.1761, 0.23], ["H", 0.2233, 0.7405, 0.208], ["H", 0.338, 0.365, 0.2317], ["H", 0.096, 0.2918, 0.2076], ["H", 0.9985, 0.7828, 0.8649], ["H", 0.0774, 0.5939, 0.8998], ["H", 0.19, 0.9664, 0.8926], ["H", 0.8175, 0.2769, 0.8496]]}, "definitions": "The barrier for holes is the channel's valence edge less the insulator's, and that for electrons is the insulator's conduction edge less the channel's. By our own rule, the glass's valence edge passes over one filled level for every 20 anions, which in oxides usually puts it 0.2 to 0.7 eV under the highest, and with nitrogen can put it further. Its conduction edge passes over up to as many empty levels that are spread over fewer than ten atoms.", "run_times": ["r²SCAN and HSE06 on the channel in our DFT code, 2 runs (3 to 12 atoms): 8 to 30 s each on 16 vCPUs (AMD EPYC, Intel Xeon).", "melt, quench and vibrations of the glass with PET-MAD, 6 runs (100 atoms): 1,692 to 2,012 s each on 4 vCPUs (AMD EPYC).", "r²SCAN relaxation of the glass in our DFT code, 6 runs (100 atoms): 200 to 399 s each on 16 vCPUs (AMD EPYC, Intel Xeon).", "levels of the glass in our DFT code, once with HSE06 and twice with dielectric-dependent PBE0, 6 runs (100 atoms): 235 to 506 s each on 16 vCPUs (AMD EPYC, Intel Xeon).", "melt and quench of the film with PET-MAD, 16 runs (122 atoms): 839 to 2,504 s each on 4 vCPUs (AMD EPYC, Intel Xeon).", "relaxation of the sheet on the film with PET-MAD and D3, 16 runs (158 atoms): 248 to 758 s each on 4 vCPUs (AMD EPYC, Intel Xeon).", "r²SCAN+rVV10 relaxation of the stack in our DFT code, 15 runs (158 atoms): 78 to 184 s each on 16 vCPUs (AMD EPYC, Intel Xeon).", "r²SCAN+rVV10 relaxation of the stack in our DFT code, with no result as it stopped with an error, 2 runs: 358 to 585 s each on 16 vCPUs (AMD EPYC)."]}